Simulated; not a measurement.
{"formula": "Sc6Ru5Cu", "space_group": "Immm", "property": "orbital make-up of the electronic states", "method": {"name": "r²SCAN, with Löwdin's projections of the states", "program": "our DFT code", "known_error": "In our tests on 61 crystals, our DFT code and VASP agreed within 0.05 eV on a centre and 1 point on a share nine times in ten, but another choice of orbitals often changes a share by 10 to 60% of itself, and typically moves a centre by 0.1 eV, or by 0.3 for an early metal's d and 0.7 for a metal's p."}, "notes": ["Our DFT code projects the states on free atoms' orbitals, made orthogonal by Löwdin's method, and our own script averages over energy, so counts and shares are approximate.", "A shell's centre is the mean energy of the middle 80% of its filled states, over all its element's atoms, and its marks are the means around their 10% and 90% points. Its count includes its share of the bonds, so a formally empty shell has one too.", "Energies are from the Fermi level, and states are counted down to −12 eV, or −17 for Sc 3d. A shell may have gaps between its marks, so its centre is a mean and needn't be a level. Weight in a distant band can pull a mark far out, and the centre too.", "Densities of states are of both spins, and are converged to about 5%, except beside narrow peaks and in dips. Those at the Fermi level are averaged over about 0.1 eV, so beside a steep edge they take in its tail.", "The rest of the states lies in shells that aren't named, such as most elements' outer s, or in no orbital, as between the atoms. Most metals' empty p shells aren't projected on, so their neighbours' counts and shares take in part of that weight.", "The d shell of Sc is wide enough to take in part of the neighbours' states, so its weight in the filled states and at the Fermi level can be too high."], "values": {"filled_shells": {"Sc 3d": {"electrons_per_atom": 1.8, "centre_eV": -1.87, "lower_mark_eV": -3.4, "upper_mark_eV": -0.4}, "Ru 4d": {"electrons_per_atom": 7.6, "centre_eV": -1.74, "lower_mark_eV": -3.1, "upper_mark_eV": -0.6}, "Cu 3d": {"electrons_per_atom": 9.7, "centre_eV": -3.25, "lower_mark_eV": -3.6, "upper_mark_eV": -2.3}}, "states_at_the_fermi_level_per_eV_per_atom": 0.55, "mean_states_per_eV_per_atom_in_ranges_from_the_fermi_level": {"−1.5 to 0 eV": 1.27, "−0.3 to 0 eV": 0.59, "0 to 0.3 eV": 0.47, "0 to 1.5 eV": 0.39}, "shares_at_the_fermi_level_percent": {"Sc 3d": 43, "Ru 4d": 28, "Cu 3d": 1, "the rest": 28}, "states_at_the_fermi_level_per_eV_per_atom_of_its_element": {"Sc 3d": 0.47, "Ru 4d": 0.37, "Cu 3d": 0.073}}, "structure": {"cell": {"a": 4.525, "b": 6.418, "c": 13.515}, "sites": [["Sc", "4g", 0, 0.242, 0], ["Sc", "8l", 0, 0.2544, 0.3305], ["Ru", "2b", 0, 0.5, 0.5], ["Ru", "4i", 0, 0, 0.1668], ["Ru", "4j", 0.5, 0, 0.3368], ["Cu", "2c", 0.5, 0.5, 0]], "relaxed_in": "r²SCAN", "starting_structure": "a calculated one from the Alexandria database"}, "ground_state": {"method": "r²SCAN", "program": "our DFT code", "energy_above_hull_meV_per_atom": 0, "magnetic_order": "none"}, "notes_on_the_results": {"notes": ["Within 1.5 eV of the Fermi level the density of states, per eV and atom and averaged over about 0.1 eV, is highest (2.25) at the lower end of that range. Within 1.5 eV of the Fermi level it is lowest (0.24) at +0.60 eV."]}, "run_times": {"this_property": ["Our DFT code, r²SCAN single point with density of states (12 atoms, 8×8×8 k-mesh, 15×15×15 k-mesh for the density of states): 51 s on 16 vCPUs (AMD EPYC)."]}}